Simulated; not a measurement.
{"formula": "CaFe2(PO4)2(OH)", "space_group": "Pbam", "property": "relaxed structure and formation energy", "method": {"name": "r²SCAN+U (U = 2.5 eV on Fe)", "program": "dft", "known_error": "On oxides and halides with a U in our tests, it missed measured formation enthalpies by 0.03 eV per atom and volumes by 1% on average. Its competing phases and elements may have used any of our builds. Put on one zero, their energies agreed within 0.13 meV per atom in nine of ten, but about one magnetic run in fifty ended in another state."}, "notes": ["A learned potential took the relaxation's first steps, and DFT finished it. No distortion of lower symmetry was looked for, except any that an order of spins or orbitals brings, so the crystal may be unstable against one.", "The hull is built from a list of measured and predicted phases of these elements, in the same method. Most of those were relaxed by a learned potential and then loosely by DFT, which in a few left the potential's cell as it was.", "The energies of the metals with a U, and of O₂, F₂ and Cl₂, each have a shift that is fitted to measured formation enthalpies.", "A label such as Fe1 counts that element's sites, in the structure's order.", "Our list of phases has no other structure of this formula, so none was compared.", "Its gap is called direct or indirect in the zone of the magnetic cell, which is twice as large as the crystal's primitive cell and folds its bands.", "In our tests on oxides, the gap in r²SCAN with a U missed measured ones by 0.5 eV on average, and was about as often too wide as too narrow.", "r²SCAN+U can choose the wrong magnetic order, or give one to a crystal that really has none."], "caution": "Some of these results are doubtful; see the notes after them.", "values": {"formation_energy_eV_per_atom": -2.376, "energy_above_hull_meV_per_atom": 0, "band_gap_eV": 0.65, "gap_is_direct": true, "least_direct_gap_eV": 0.65, "density_g_per_cm3": 3.59, "volume_Å3_per_atom": 11.06, "magnetic_order": "antiferromagnetic", "kind_of_order_is_decided_in_this_method": true, "net_moment_μB_per_formula_unit": 0.0, "dimensions_of_bonding": 3, "is_polar": false, "nearest_neighbours_Å": {"H–O": 0.98, "P–O": 1.5, "Fe–O": 1.93, "Ca–O": 2.33}, "neighbours": {"Ca": "7 O (6 at 2.33 to 2.54 and 1 at 2.90 Å)", "Fe1": "6 O (2 at 2.04, 2 at 2.14 and 2 at 2.18 Å) [FeO₆ octahedron, angles 76 to 102°]", "Fe2": "6 O at 1.93 to 2.12 Å [FeO₆ octahedron, angles 78 to 98°]", "H": "1 O at 0.98 Å, facing 1 O at 1.84 Å (O–H···O 165°)", "P1 and P2": "4 O at 1.50 to 1.56 Å", "O1": "1 P at 1.56 Å, 2 Fe at 2.14 Å and 1 Ca at 2.54 Å", "O2": "1 P at 1.50 Å and 2 Ca at 2.33 and 2.90 Å", "O3": "1 P at 1.56 Å and 2 Fe at 2.12 Å", "O4": "1 H at 0.98 Å and 3 Fe (1 at 1.93 and 2 at 2.18 Å)", "O5": "1 P at 1.54 Å and 1 Fe at 2.05 Å (P–O–Fe 123°)", "O6 and O7": "1 P at 1.54 to 1.55 Å, 1 Fe at 2.01 to 2.04 Å (P–O–Fe 124 to 139°) and 1 Ca at 2.33 to 2.39 Å"}, "shortest_distances_of_other_pairs_Å": {"Ca–P": 3.05, "Fe–Fe": 3.05, "Ca–Fe": 3.4}, "lowest_mixture_of_other_formulas": [{"formula": "Fe3(PO4)2(OH)2", "space_group": "P2_1/c", "share_of_atoms": 0.526, "formation_energy_eV_per_atom": -1.978, "structure_is_from": "the Materials Project"}, {"formula": "Ca9Fe(PO4)7", "space_group": "R3c", "share_of_atoms": 0.214, "formation_energy_eV_per_atom": -3.115, "structure_is_from": "the Materials Project"}, {"formula": "Fe3(PO4)2", "space_group": "P2_1/c", "share_of_atoms": 0.155, "formation_energy_eV_per_atom": -2.156, "structure_is_from": "the Materials Project"}, {"formula": "Ca5(PO4)3(OH)", "space_group": "P6_3", "share_of_atoms": 0.105, "formation_energy_eV_per_atom": -3.139, "structure_is_from": "the Materials Project"}], "energy_above_that_mixture_meV_per_atom": -5}, "measured": ["Measured at an unlisted temperature: a = 9.542 Å, b = 10.834 Å and c = 6.374 Å (Kampf and Moore, American Mineralogist 62, 60, 1977; COD 9000544). The relaxed volume is 0.7% larger. In the measured cell, the relaxed fractional coordinates put every atom but H within 0.09 Å of its measured place, and every H within 0.20 Å. A measured place of H is often rough, above all where it was found with X-rays, which hardly see H and put it too near the atom that it is bonded to.", "Measured: density 3.615 g/cm³ (melonjosephite, X-ray cell).", "Measured: volume 10.98 Å³/atom (diffraction)."], "structure": {"cell": {"a": 9.552, "b": 10.821, "c": 6.421}, "sites": [["Ca", "4g", 0.0768, 0.2645, 0], ["Fe", "4e", 0, 0, 0.2624], ["Fe", "4h", 0.1608, 0.4447, 0.5], ["H", "4h", 0.1758, 0.118, 0.5], ["P", "4g", 0.2048, 0.5222, 0], ["P", "4h", 0.0877, 0.7554, 0.5], ["O", "4g", 0.1322, 0.0349, 0], ["O", "4g", 0.1475, 0.6517, 0], ["O", "4h", 0.0502, 0.615, 0.5], ["O", "4h", 0.1606, 0.0285, 0.5], ["O", "4h", 0.2524, 0.2736, 0.5], ["O", "8i", 0.0229, 0.8139, 0.3041], ["O", "8i", 0.1584, 0.4411, 0.1873]], "relaxed_in": "r²SCAN+U (U = 2.5 eV on Fe)", "before_relaxation": {"source": "a measured one from the Crystallography Open Database", "space_group": "Pbam", "cell": {"a": 9.542, "b": 10.834, "c": 6.374}, "sites": [["Ca", "4g", 0.0741, 0.2676, 0], ["Fe", "4e", 0, 0, 0.267], ["Fe", "4h", 0.1566, 0.4447, 0.5], ["H", "4h", 0.18, 0.1, 0.5], ["P", "4g", 0.2081, 0.5221, 0], ["P", "4h", 0.0921, 0.7559, 0.5], ["O", "4g", 0.127, 0.0309, 0], ["O", "4g", 0.1563, 0.6534, 0], ["O", "4h", 0.0502, 0.6183, 0.5], ["O", "4h", 0.1526, 0.0275, 0.5], ["O", "4h", 0.2489, 0.2693, 0.5], ["O", "8i", 0.0285, 0.8174, 0.3028], ["O", "8i", 0.1608, 0.4434, 0.1866]]}}, "notes_on_the_results": {"notes": ["Through its 7 O, Ca shares edges with 2 Fe and 2 P, and corners with 2 Ca, 2 Fe and 3 P. Through its 6 O, Fe1 shares edges with 2 Ca and 2 Fe, and corners with 2 Fe (Fe–O–Fe 124°) and 4 P. Through its 6 O, Fe2 shares an edge with 1 Fe, and corners with 2 Ca, 2 Fe (Fe–O–Fe 124°) and 5 P. Through its 4 O, P1 shares edges with 2 Ca, and corners with 1 Ca and 4 Fe. Through its 4 O, P2 shares corners with 2 Ca and 5 Fe.", "Without a learned potential's first steps, DFT ends in a similar structure, which isn't clearly lower.", "The formation energy is relative to fcc Ca, Fe's fitted energy, H₂ molecules, black P (measured enthalpies usually start from red P or else from white P, which lies higher) and O₂'s fitted energy.", "The relaxed crystal is itself among the listed phases, one from the Materials Project, and the Materials Project or the COD lists a sample in its space group.", "Occupations of the d shells' natural orbitals, out of 1 for each spin, with U = 2.5 eV on Fe: Fe1, majority 1.00 × 3, 0.99 × 2 and minority 0.99, 0.12, 0.08, 0.03 × 2; Fe2, majority 1.00 × 3, 0.99 × 2 and minority 0.26, 0.21, 0.11, 0.08, 0.05.", "The electrons with a U may settle in several states, and this is the lowest that a search found in this cell."]}, "run_times": {"relaxation_and_ground_state": ["The learned potential PET-OMat, first guess at the structure, which DFT may not use (60 atoms): 12 s on 4 vCPUs (AMD EPYC).", "r²SCAN+U single point, 110 runs: from 14 s (60 atoms, 45 k-points, light settings) to 5.5 min (60 atoms, 45 k-points, spin-polarised, light settings) on 16 vCPUs, summing to 2.5 h.", "r²SCAN+U search for the lowest filling of the orbitals, 3 runs (4 k-points, spin-polarised, light settings): from 80 s (120 atoms) to 6.2 min (60 atoms) on 16 vCPUs (AMD EPYC), summing to 11 min.", "r²SCAN+U relaxation, 9 runs (spin-polarised): from 67 s (60 atoms, 45 k-points, 5 steps) to 8.0 min (60 atoms, 45 k-points, 16 steps) on 16 vCPUs (AMD EPYC), summing to 28 min.", "r²SCAN+U single point with band energies, 2 runs (120 atoms, 36 k-points, spin-polarised): 5.8 min (bands at 17 k-points) and 9.8 min (bands at 58 k-points) on 16 vCPUs (AMD EPYC).", "Together these used 55 vCPU-hours."]}}